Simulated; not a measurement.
{"formula": "SrS2", "space_group": "I4/mcm", "property": "orbital make-up of the electronic states", "method": {"name": "r²SCAN, with Löwdin's projections of the states", "program": "our DFT code", "known_error": "In our tests on 61 crystals, our DFT code and VASP agreed within 0.05 eV on a centre and 1 point on a share nine times in ten, but another choice of orbitals often changes a share by 10 to 60% of itself, and typically moves a centre by 0.1 eV, or by 0.3 for an early metal's d and 0.7 for a metal's p."}, "notes": ["Our DFT code projects the states on free atoms' orbitals, made orthogonal by Löwdin's method, and our own script averages over energy, so counts and shares are approximate.", "A shell's centre is the mean energy of the middle 80% of its filled states, over all its element's atoms, and its marks are the means around their 10% and 90% points. Its count includes its share of the bonds, so a formally empty shell has one too.", "Energies are from the valence-band top, and states are counted down to −17 eV. A shell may have gaps between its marks, so its centre is a mean and needn't be a level. Weight in a distant band can pull a mark far out, and the centre too.", "The shares of the highest filled and the lowest empty state are means over any states that are degenerate with them. Those within 0.3 eV can differ, since a flatter band nearby can outweigh that state.", "The rest of the states lies in shells that aren't named, such as most elements' outer s, or in no orbital, as between the atoms. Most metals' empty p shells aren't projected on, so their neighbours' counts and shares take in part of that weight.", "The empty d shell of Sr is projected on for the shares, and not for the counts.", "The d shell of Sr is wide enough to take in part of the neighbours' states, so its weight in the filled states can be too high.", "The remaining notes are on the crystal's structure and ground state.", "The measured crystal that matches it was made under high pressure, and may be only metastable at normal pressure.", "The gap in r²SCAN is typically 20 to 30% too narrow, by our tests."], "caution": "The crystal's structure or ground state is in some doubt; see the notes after the results.", "structure": {"cell": {"a": 6.128, "c": 7.682}, "sites": [["Sr", "4a", 0, 0, 0.25], ["S", "8h", 0.1219, 0.6219, 0]], "relaxed_in": "r²SCAN", "starting_structure": "a measured one from the Crystallography Open Database"}, "values": {"filled_shells": {"S 3p": {"electrons_per_atom": 4.8, "centre_eV": -3.22, "lower_mark_eV": -6.1, "upper_mark_eV": -1.2}}, "shares_within_0.3_eV_of_the_valence_band_top_percent": {"S 3p": 93, "Sr 4d": 6, "the rest": 1}, "shares_within_0.3_eV_of_the_conduction_band_bottom_percent": {"S 3p": 52, "Sr 4d": 24, "the rest": 24}, "shares_of_the_highest_filled_state_percent": {"S 3p": 97, "Sr 4d": 2, "the rest": 1}, "shares_of_the_lowest_empty_state_percent": {"S 3p": 45, "Sr 4d": 26, "the rest": 28}}, "ground_state": {"method": "r²SCAN", "program": "our DFT code", "energy_above_hull_meV_per_atom": 22, "magnetic_order": "none"}, "notes_on_the_results": {"notes": ["The remaining notes are on the crystal's structure and ground state.", "Only estimates put some other structures of this formula higher, so one may still be lower. They rest partly on a stored DFT result in ABINIT's r²SCAN, shifted by a fit to the scale of our DFT code's r²SCAN, and partly on a structure that a learned potential relaxed, and DFT didn't."]}, "run_times": {"this_property": ["Our DFT code, r²SCAN single point with density of states, 2 runs (6 atoms, 6×6×6 k-mesh, 13×13×13 k-mesh for the density of states): 5 to 7 s each on 16 vCPUs.", "Of these, the runs added for the analysis of the shells used 1.9 vCPU-minutes.", "Of these, the runs added for the analysis of the band edges used 80 vCPU-seconds."]}}